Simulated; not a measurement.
{"formula": "Fe6IrGe", "space_group": "R-3m", "property": "optical response and colour of a metal", "method": {"name": "r²SCAN", "program": "dft", "known_error": "In our tests on 21 metals, its reflectance near 633 nm missed the measured one by 4 percentage points in the median, but by 19 to 28 in copper, TiN and AuAl₂, and in an earlier test by 38 in VN."}, "notes": ["The spectrum is that of independent particles, without local fields or spin–orbit coupling. The free electrons' damping isn't calculated, but taken as 0.1 eV. The transitions between bands are smeared by 0.1 eV, and their lifetimes, which would smooth peaks and dips, are left out.", "A reflectance is a flat surface's at normal incidence, and the colour is that of its mirror reflection in daylight. They and ε are means over polarisations. The film is free-standing and has that mean ε, and the sunlight is AM1.5G. The sphere is far smaller than the wavelength, and a value for a range is a mean over photon energy. The dip is the lowest clear local minimum from 390 to 750 nm, and its place is only rough.", "These are the figures of the magnetic order that is given, and can change much with that order. The plasma energy and colour can be far off if the moments are false.", "The lowest plasmon is taken as the first energy at which ε₁ rises through zero with an ε₂ under 2, or under 5 if that zero is sharp. The strongest peak of energy loss can lie far higher. Over 8 eV ε₁ often grazes zero, so the plasmon can be many eV wide, and another zero could have counted. Its energy hasn't been tested against measurement.", "The remaining notes are on the crystal's structure and ground state.", "r²SCAN puts the magnetic metals Cr, Fe and Co too low in energy beside many of their compounds, so one that has been made can seem unstable, most of all where that element is among its competing phases.", "The magnetic orders were compared without spin–orbit coupling, which is strong on Ir, and can change which is lowest.", "r²SCAN can give a metal moments that are too large, or that the real one lacks, and can choose the wrong order."], "structure": {"cell": {"a": 4.126, "c": 20.359}, "sites": [["Fe", "6c", 0, 0, 0.1247], ["Fe", "6c", 0, 0, 0.2476], ["Fe", "6c", 0, 0, 0.3749], ["Ir", "3a", 0, 0, 0], ["Ge", "3b", 0, 0, 0.5]], "relaxed_in": "r²SCAN", "starting_structure": "a calculated one from the Alexandria database"}, "values": {"unscreened_plasma_energy_of_free_electrons_eV": 5.11, "least_unscreened_plasma_energy_over_polarisations_eV": 4.8, "polarisation_of_plasmon_and_onset": "none, as they are those of the mean ε", "lowest_plasmon_eV": 16.46, "interband_onset_eV": null, "reflectance_percent": {"450 nm": 50, "550 nm": 59, "633 nm": 60, "650 nm": 60}, "permittivity_at_633_nm": {"ε1": -5.1, "ε2": 22}, "dip_in_reflectance": {"wavelength_nm": 400, "reflectance_percent": 46}, "interband_ε2": {"0.5 eV": 61, "0.75 eV": 41, "1 eV": 47, "1.25 eV": 32, "1.5 eV": 28, "2 eV": 22, "3 eV": 13, "5 eV": 7.7}, "plasmonic_quality_−ε1/ε2_at_633_nm": 0.23, "colour_CIELAB": {"L*": 81, "a*": -1, "b*": 8, "C*": 8}, "sunlight_absorbed_by_an_opaque_piece_percent": 37, "daylight_through_a_10_nm_film_percent": 23, "width_of_hyperbolic_range_eV": 0.0, "absorption_of_a_small_sphere_in_water_um2_per_um3": {"400 to 700 nm": 16, "700 to 1350 nm": 4.5}, "mean_interband_ε2_from_800_to_2500_nm": 40}, "ground_state": {"method": "r²SCAN", "program": "dft", "energy_above_hull_meV_per_atom": 38, "magnetic_order": "ferromagnetic"}, "notes_on_the_results": {"notes": ["The free electrons' plasma energy is 5.11 eV (5.3 across c and 4.8 along c). The mean ε₁ first rises through zero at 2.97 eV, but with an ε₂ of 13 that is too damped to count as a plasmon. The lowest zero that is sharp, or has little loss, is the plasmon at 16.46 eV.", "Up to 8 eV, the mean ε₂ of the transitions between bands has a local peak of 16 at 3.4 eV. It is already over 1 at 0.3 eV, the lowest energy that is looked at, so no onset is given. A clear window, in which it stays under 1 just above the plasmon, is looked for only where the plasmon lies under 5 eV.", "The absorption of a small sphere of it in water has no strong, clear peak between 0.5 and 5 eV, but rises to 67 μm² per μm³ by 5 eV. The sphere's plasmon needs ε₁ near −3.5 and a small ε₂.", "From 7.09 eV to 7.53 eV, ε₁ is negative for one polarisation and positive for another, and that is the widest of several such stretches. But to count as hyperbolic it has to be larger in size than ε₂ in both, and no such range is 0.05 eV wide. Within that stretch it comes nearest at 7.40 eV, where ε is 0.53 + 5.3i across c and −0.53 + 5.0i along c."]}, "run_times": {"this_property": ["r²SCAN single point with independent-particle optics (8 atoms, 864 k-points, 142 bands, k·p interpolation between the k-points, spin-polarised): 5.3 min on 4 vCPUs (Intel Xeon)."]}}